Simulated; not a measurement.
{"material": "amorphous Si₄₃B₄₀P₁₇ oxide", "family": "silicate glasses and oxynitrides", "design": {"base": "Si", "second": "P", "second_percent": 17, "third": "B", "third_percent": 40, "fourth": null, "fourth_percent": 0, "nitrogen": 0}, "nominal_atomic_percent": {"B": 13.86, "O": 65.34, "P": 5.89, "Si": 14.9}, "method": "One cell of this glass, which learned potentials quenched from the melt and DFT then relaxed. One cell's values scatter about the glass's. Springs kept the hot anions from pairing. So fast a quench leaves more disorder than a real glass has, and the composition may really crystallise or unmix. VASP then calculated the cells in r²SCAN+rVV10 at one k-point, without spin. A cell counts as relaxed if no force is over 0.15 eV/Å. A learned potential proposes how the ions follow a strain or a field, and directions in which it slides are pinned. That can leave one cell's modulus a fifth too high. The moduli are Voigt's averages, an upper bound. Neighbours are counted within 1.32 times the cation's usual distance to its three nearest anions, and their means are over the cations. The mean bond length averages each kind of bond's median. The formation energy is from the elements' crystals and molecules, whose runs had their own cutoff and k-meshes, with no correction. The electrons' responses are plain r²SCAN's. The spectrum is of independent electrons on a finer mesh, with the empty bands raised by HSE06's shift. Tauc's line is fitted where α is 30,000 to 200,000 per cm, and no gap is given where it ends well below the cells' lowest transitions. The index is at 633 nm, from ε∞ in a finite field, with that spectrum's dispersion.", "check_against_measurements": {"summary": "Against measurements on dense films and bulk glasses of oxides and oxynitrides, this method's mean error, and its root-mean-square error in a change, were: density 1% low and 5% (45 cases); Young's modulus 18% low and 21% (29 cases); index 1% high and 3% (34 cases); dielectric constant κ 3% low and 37% (76 cases); Tauc gap 13% low and 23% (31 cases, and 1 with no value). Over amorphous materials of all sorts, they were 1% high and 2% for 50 bond lengths, and 1% high and 13% for 53 coordination numbers. No formation energy or thermal conductivity was compared.", "properties": {"density": {"bar": "met", "least_change_taken_as_resolved": "12%"}, "Young's modulus": {"bar": "missed, with an error in a change of 21% (23% among films), against a bar of 11% and 64% for predicting no change", "least_change_taken_as_resolved": "26%"}, "refractive index": {"bar": "missed, with an error in a change of 4.1% among films, against a bar of 3.5% and 19% for predicting no change", "least_change_taken_as_resolved": "7%"}, "dielectric constant κ": {"bar": "missed, with an error in a change of 37% (45% among films), against a bar of 15% and 90% for predicting no change", "least_change_taken_as_resolved": "57%"}, "Tauc gap": {"bar": "missed, with an error in a change of 23%, against a bar of 9% and 39% for predicting no change", "least_change_taken_as_resolved": "26%"}, "mean bond length": {"bar": "missed, with an error in a change of 2.7% among films, against a bar of 2% and 22% for predicting no change", "least_change_taken_as_resolved": "4%"}, "mean coordination number": {"bar": "missed, with an error in a change of 13% (15% among films), against a bar of 10% and 69% for predicting no change", "least_change_taken_as_resolved": "17%"}}}, "atoms_in_the_cell": {"B": 14, "O": 66, "P": 6, "Si": 15}, "density_g_per_cm3": 2.153, "youngs_modulus_gpa": 52.47, "mean_coordination": 3.657, "mean_bond_length_angstrom": 1.52, "formation_energy_ev_per_atom": -2.663, "static_dielectric_constant": 4.015, "refractive_index": 1.474, "tauc_gap_ev": 7.907, "bulk_modulus_gpa": 38.199, "shear_modulus_gpa": 20.64, "electronic_dielectric_constant": 2.149, "hse06_gap_between_levels_at_gamma_ev": 6.702, "failures": [], "structure_from_the_learned_potential": {"cubic_cell_side_angstrom": 11.149, "positions_angstrom": {"B": [[1.515, 9.598, 0.927], [3.743, 3.32, 6.374], [8.492, 10.121, 6.755], [4.346, 7.014, 9.669], [6.156, 1.24, 10.911], [5.304, 6.869, 0.933], [6.131, 10.371, 7.21], [10.157, 11.11, 8.356], [3.681, 8.527, 1.103], [0.319, 8.942, 5.207], [5.916, 4.912, 6.539], [7.302, 5.97, 9.452], [4.567, 10.66, 0.327], [3.587, 3.796, 0.497]], "O": [[0.821, 6.09, 8.199], [9.645, 3.272, 3.494], [0.335, 3.672, 8.911], [2.932, 10.549, 6.584], [5.821, 1.819, 1.104], [10.435, 5.701, 10.085], [7.557, 6.829, 8.4], [6.386, 6.355, 1.591], [4.929, 3.968, 6.612], [0.402, 9.706, 1.739], [5.194, 6.77, 10.718], [4.328, 9.327, 0.201], [6.562, 4.846, 9.244], [9.389, 3.198, 6.048], [2.993, 6.788, 9.731], [8.436, 8.721, 7.181], [6.248, 2.247, 9.902], [4.495, 1.872, 3.307], [0.474, 2.841, 5.063], [5.323, 0.149, 10.589], [9.95, 7.611, 0.769], [9.367, 10.736, 2.928], [1.926, 8.481, 7.889], [3.516, 2.042, 6.833], [9.69, 10.739, 0.27], [4.019, 0.156, 1.455], [9.545, 8.118, 9.26], [9.677, 2.063, 11.006], [0.343, 3.609, 1.03], [5.726, 6.263, 6.354], [10.145, 7.109, 3.428], [7.262, 9.163, 9.461], [9.639, 5.062, 7.857], [9.793, 10.658, 7.158], [2.733, 4.014, 5.715], [0.289, 11.067, 8.791], [0.539, 5.98, 1.764], [0.725, 7.845, 10.152], [9.831, 1.12, 4.883], [1.136, 1.644, 10.598], [4.341, 7.484, 1.667], [7.217, 4.44, 6.632], [7.922, 6.272, 10.628], [11.018, 10.136, 4.638], [4.57, 4.094, 10.771], [3.754, 7.906, 6.148], [9.119, 0.482, 9.167], [8.937, 5.481, 1.784], [1.644, 8.826, 5.211], [7.376, 10.887, 7.101], [8.541, 10.112, 5.189], [5.158, 0.08, 7.647], [4.883, 7.436, 8.517], [2.39, 8.707, 1.437], [2.845, 0.546, 8.923], [5.885, 9.069, 6.788], [3.436, 2.564, 1.107], [7.547, 0.687, 0.005], [10.674, 7.958, 5.692], [2.68, 4.771, 0.793], [1.825, 4.17, 3.219], [11.148, 1.154, 1.789], [0.556, 5.517, 5.062], [7.089, 4.054, 0.515], [1.706, 10.311, 10.927], [9.124, 5.813, 5.446]], "P": [[8.104, 8.31, 8.629], [9.643, 10.794, 4.452], [10.937, 5.012, 8.758], [10.1, 2.697, 4.753], [8.939, 0.737, 10.659], [4.49, 1.624, 1.872]], "Si": [[5.134, 7.651, 6.942], [1.514, 0.305, 9.782], [10.449, 6.55, 4.916], [7.599, 5.52, 0.902], [3.639, 0.56, 7.491], [0.059, 2.162, 0.505], [1.446, 4.168, 4.783], [1.38, 4.615, 1.735], [6.113, 3.753, 10.392], [1.674, 7.311, 8.957], [8.782, 4.661, 6.508], [10.465, 10.857, 1.706], [2.612, 8.976, 6.487], [10.178, 6.507, 1.946], [10.364, 7.331, 10.393]]}}, "structure_relaxed_by_dft": {"cubic_cell_side_angstrom": 11.185, "positions_angstrom": {"B": [[1.517, 9.61, 0.898], [3.747, 3.345, 6.42], [8.535, 10.166, 6.801], [4.356, 7.044, 9.694], [6.161, 1.244, 10.886], [5.321, 6.865, 0.919], [6.166, 10.421, 7.239], [10.218, 11.145, 8.393], [3.696, 8.547, 1.067], [0.321, 8.976, 5.249], [5.923, 4.95, 6.602], [7.315, 6.0, 9.491], [4.575, 10.677, 0.237], [3.612, 3.832, 0.538]], "O": [[0.812, 6.088, 8.237], [9.727, 3.273, 3.492], [0.298, 3.683, 8.96], [2.907, 10.598, 6.64], [5.785, 1.81, 1.041], [10.441, 5.719, 10.106], [7.58, 6.87, 8.444], [6.383, 6.298, 1.572], [4.925, 4.007, 6.67], [0.406, 9.73, 1.713], [5.205, 6.783, 10.738], [4.337, 9.341, 0.146], [6.564, 4.878, 9.274], [9.381, 3.224, 6.033], [3.003, 6.788, 9.739], [8.482, 8.763, 7.23], [6.225, 2.268, 9.881], [4.491, 1.744, 3.255], [0.458, 2.87, 5.126], [5.372, 0.12, 10.559], [9.988, 7.632, 0.774], [9.448, 10.757, 2.979], [1.923, 8.486, 7.913], [3.529, 2.063, 6.874], [9.676, 10.785, 0.322], [3.967, 0.163, 1.322], [9.564, 8.143, 9.31], [9.738, 2.057, 11.048], [0.381, 3.607, 1.028], [5.722, 6.297, 6.427], [10.189, 7.12, 3.438], [7.292, 9.202, 9.492], [9.676, 5.078, 7.867], [9.841, 10.701, 7.197], [2.733, 4.022, 5.741], [0.318, 11.11, 8.813], [0.527, 5.986, 1.755], [0.723, 7.847, 10.18], [9.878, 1.139, 4.899], [1.158, 1.634, 10.64], [4.382, 7.525, 1.649], [7.23, 4.488, 6.671], [7.942, 6.285, 10.67], [11.074, 10.196, 4.717], [4.614, 4.122, 10.87], [3.788, 7.983, 6.179], [9.187, 0.457, 9.229], [8.964, 5.503, 1.789], [1.645, 8.841, 5.259], [7.417, 10.934, 7.15], [8.593, 10.164, 5.231], [5.169, 0.084, 7.641], [4.889, 7.516, 8.558], [2.399, 8.714, 1.398], [2.878, 0.559, 8.968], [5.94, 9.106, 6.834], [3.422, 2.589, 1.127], [7.577, 0.764, 11.147], [10.693, 7.993, 5.704], [2.709, 4.809, 0.845], [1.799, 4.184, 3.25], [0.014, 1.145, 1.793], [0.549, 5.54, 5.104], [7.166, 4.026, 0.472], [1.698, 10.317, 10.928], [9.153, 5.838, 5.465]], "P": [[8.135, 8.345, 8.668], [9.702, 10.842, 4.504], [10.952, 5.024, 8.79], [10.133, 2.714, 4.771], [8.979, 0.746, 10.706], [4.464, 1.59, 1.811]], "Si": [[5.158, 7.709, 6.986], [1.537, 0.301, 9.812], [10.479, 6.579, 4.936], [7.63, 5.504, 0.897], [3.651, 0.573, 7.522], [0.085, 2.159, 0.512], [1.436, 4.189, 4.818], [1.384, 4.632, 1.756], [6.132, 3.765, 10.417], [1.674, 7.315, 8.983], [8.798, 4.687, 6.526], [10.509, 10.886, 1.728], [2.616, 9.017, 6.526], [10.209, 6.526, 1.951], [10.393, 7.348, 10.431]]}}, "run_times": ["melt and quench on the learned potential PET-MAD-S 1.6 (with VASP's single points, to correct its pressure), 6 runs (101 atoms): 6,108 to 8,618 s each on 4 vCPUs (AMD EPYC).", "r²SCAN+rVV10 relaxation in VASP, 6 runs (101 atoms): 380 to 706 s each on 16 vCPUs (AMD EPYC).", "r²SCAN response to a field in VASP, 4 runs (101 atoms): 856 to 2,217 s each on 16 vCPUs (AMD EPYC, Intel Xeon).", "r²SCAN response to a field in VASP (again, by damped steps, as the Born charges had missed their sum rule), 3 runs (101 atoms): 2,319 to 3,223 s each on 16 vCPUs (AMD EPYC).", "r²SCAN+rVV10 force constants in VASP, 4 runs (101 atoms): 553 to 662 s each on 16 vCPUs (AMD EPYC).", "r²SCAN+rVV10 elastic constants in VASP, 6 runs (101 atoms): 728 to 1,139 s each on 16 vCPUs (AMD EPYC, Intel Xeon).", "HSE06 levels in VASP, 4 runs (101 atoms): 106 to 239 s each on 16 vCPUs (AMD EPYC).", "r²SCAN optical spectrum in VASP, 4 runs (101 atoms): 390 to 899 s each on 16 vCPUs (AMD EPYC, Intel Xeon)."]}